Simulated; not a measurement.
{"series": "Guests making the same hops into vacancies of amorphous Ta₅₀Si₂₀N₃₀, in which only the guest changes", "guest": "Ga", "host": "amorphous Ta₅₀Si₂₀N₃₀", "what": "One Ga atom on a site of Ta, hopping into a vacancy of that site's element beside it. A real glass needn't diffuse by vacancies, which can close up, above all when it's warm.", "method": "Plane-wave PAW DFT in our DFT code, in neutral cells at the host's own lattice, with a Gaussian smearing of 0.1 eV and no vibrational terms. r²SCAN relaxed the atoms to about 0.025 eV/Å, and ran climbing-image elastic bands to 0.06, at the one k-point (¼, ¼, ¼) and without the program's default test that a top has only one unstable direction. Its energies are single points with a search for lower electronic states, on a shifted 2×2×2 mesh, with a smooth cutoff centred on 510 eV, and are extrapolated to no smearing. PBEsol and RPBE have the same structures, scaled to the host's volume in that functional, with no relaxation or search of their own, so a very low barrier can come out negative. They start from r²SCAN's state, or for a foreign guest from V to Ni afresh, with a moment on it.", "search": "The learned potential PET-MAD-S 1.6 tried 24 random vacancies, each with up to three of its nearest like atoms. 23 stayed open at both ends of a hop with a barrier, and each took its easiest such hop. r²SCAN ran 12 of them for the host's own atom, and these are among those that it confirmed. So they aren't a fair sample of all its sites, and probably favour that atom over a guest. A guest starts from that atom's band. The potential also relaxed three bowed paths for it, and r²SCAN ran the lowest that went another way, if that was about as low. Other neighbours' hops, and the vacancy's way back round the guest, weren't tried.", "definitions": "The substitution energy is that of exchanging a host atom for the guest, with both elements as reservoirs. It and the binding count from any lower state to which the host relaxed once its atom was put back (host_settled_by_eV). A vacancy's formation energy is against its own element too. The binding is positive where the guest makes the vacancy cheaper to form. The barrier is the path's top over its start. The activation over the host's own atom is the guest's barrier, less that atom's on the same hop and less the binding. An element's reference is its crystal, relaxed in each functional: orthorhombic (α) Ga; body-centred cubic Ta. A rate is (kT/h) exp(−barrier/kT), with that prefactor assumed, for a guest that is already at the start. It ignores the hop back, and so is no rate of diffusion. Neighbours lie within 0.45 Å of the sum of the two covalent radii. Charges and volumes are Bader's, and are null where the program warned of unstable basins at or beside the guest, and for Be, whose charges proved erratic. Moments are Hirshfeld's, and in a host that is otherwise no magnet a small one on the cell alone may be an artefact. atoms_near lists those within 3.6 Å of the guest, by their x, y and z from it in Å. band is at the one k-point, and gives each image's distance of the guest from its start in Å, and its energy in eV. Of the other bands, an unfinished one was usually stopped as too high, so its top is no saddle, and one to no well ends under 0.05 eV below its top. band's_warnings are the program's own codes. estimated_change_at_a_relaxed_volume_eV comes from the pressures and the bulk modulus, and isn't included in any value.", "lab_check": "This sort of host hasn't been checked. In metallic glasses, changes between guests in the main method's mean activation over the host's own atom missed those in measured activation energies of diffusion by 105% of their size.", "known_errors": "Sites differ, and one guest's barriers in one host scatter by a median 60% of their mean. A missed path leaves a barrier too high. Twice as many bowed paths from another seed moved 48 barriers by a mean of 0.000 eV (0.0% of their mean size). Going from the one k-point to the mesh moved 1309 barriers of voids and vacancies by a mean of 0.05 eV (5% of their mean size), and a 3×3×3 mesh then moved 16 voids' barriers by a mean of 0.02 eV (1% of their mean size). VASP's r²SCAN, on the same structures, differed from 23 barriers by a mean of 0.005 eV (0.5% of their mean size). The test of a top's order left 13 voids' barriers unchanged, 12 of them in metallic glasses. Three more, in trial cells of nitrides, gave no comparison, as the repeat found a lower start. No larger cell was tried.", "the_host": {"cells": "3 periodic cells with no surface, chosen from four or five for a low energy and no strong Bragg peak, though so small a cell can be partly ordered or demixed. Learned potentials quenched them from the melt (NEP89, under 1 GPa, at about 9, 30 and 100 K/ps), with springs to keep hot anions from pairing. The learned PET-MAD-S 1.6 annealed each briefly and kept whichever of 750 or more local disturbances, swaps of unlike atoms among them, lowered it, and r²SCAN relaxed it to about zero stress. Such a glass can still settle further, and a deposited film can be more porous, less pure or crystalline.", "atoms_in_a_cell": {"N": 33, "Si": 22, "Ta": 55}, "in_r²SCAN_without_spin": {"density_g_cm3": 12.28, "one_cell's_rough_bulk_modulus_GPa": 220, "states_at_the_Fermi_level_per_eV_and_atom": 0.37, "mean_Bader_charges_e": {"N": -1.72, "Si": -0.85, "Ta": 1.37}}}, "over_the_hops": {"on_Ta_sites": {"substitution_energy_eV": {"count": 4, "mean": {"r²SCAN": 1.65, "PBEsol": 1.61, "RPBE": 1.5}, "r²SCAN's_range": [1.09, 2.05], "r²SCAN's_standard_error": 0.2, "methods'_agreement_beyond_0.05_eV": {"on_each_member's_sign": {"agree": 4, "disagree": 0}, "on_each_pair's_order": {"agree": 6, "disagree": 0}}}, "binding_to_the_vacancy_eV": {"count": 3, "mean": {"r²SCAN": 0.18, "PBEsol": 0.1, "RPBE": 0.16}, "r²SCAN's_range": [-0.01, 0.36], "r²SCAN's_standard_error": 0.11, "methods'_agreement_beyond_0.05_eV": {"on_each_member's_sign": {"agree": 2, "disagree": 0, "too_close_to_tell": 1}, "on_each_pair's_order": {"agree": 3, "disagree": 0}}}, "barrier_eV": {"count": 2, "mean": {"r²SCAN": 0.81, "PBEsol": 0.8, "RPBE": 0.72}, "r²SCAN's_range": [0.5, 1.11], "r²SCAN's_standard_error": 0.31, "methods'_agreement_beyond_0.05_eV": {"on_each_member's_sign": {"agree": 2, "disagree": 0}, "on_each_pair's_order": {"agree": 1, "disagree": 0}}}, "activation_over_the_host's_own_atom_eV": {"count": 2, "mean": {"r²SCAN": -1.39, "PBEsol": -1.28, "RPBE": -1.29}, "r²SCAN's_range": [-2.02, -0.75], "r²SCAN's_standard_error": 0.64, "methods'_agreement_beyond_0.05_eV": {"on_each_member's_sign": {"agree": 2, "disagree": 0}, "on_each_pair's_order": {"agree": 1, "disagree": 0}}}}}, "hops": [{"hop": 1, "cell": 1, "between_sites_of": "Ta", "no_barrier": "From both sites the guest relaxed to within 1 Å of one place, so it makes no hop between them.", "no_binding": "The guest's places with and without the vacancy are 1.5 Å apart, so the difference between two sites might count as binding.", "doubts": ["At the start, the guest lies over 1 Å from its place in the hop of the host's own atom."], "substitution_energy_eV": {"r²SCAN": 2.05, "PBEsol": 1.9, "RPBE": 1.92}, "barrier_of_the_host's_own_atom_eV": {"r²SCAN": 1.83, "PBEsol": 1.65, "RPBE": 1.61}, "vacancy's_formation_energy_with_no_guest_eV": {"r²SCAN": 1.97, "PBEsol": 2.22, "RPBE": 1.62}, "in_r²SCAN": {"with_no_vacancy": {"distance_from_the_site_Å": 0.1, "neighbours": {"N": {"count": 2, "shortest_Å": 2.06, "mean_Å": 2.1}, "Si": {"count": 1, "shortest_Å": 2.51, "mean_Å": 2.51}, "Ta": {"count": 5, "shortest_Å": 2.78, "mean_Å": 2.91}}, "charge_e": 0.52, "volume_Å³": 13.0, "moment_μB": 0.0}, "at_the_start": {"neighbours": {"N": {"count": 1, "shortest_Å": 1.93, "mean_Å": 1.93}, "Ta": {"count": 4, "shortest_Å": 2.72, "mean_Å": 2.96}}, "charge_e": 0.36, "volume_Å³": 16.2, "moment_μB": 0.0, "atoms_near": "N -1.42 1.29 0.20; Ta 2.26 -0.75 -1.30; Ta 0.64 -2.51 0.95; Si -1.88 -1.31 1.76; Si 0.23 -0.39 -3.09; Si 2.68 -0.70 1.45; Ta -0.66 2.95 -0.81; N -2.76 -1.03 -1.09; Ta 2.67 1.73 0.52; N 1.43 2.22 2.10; Ta -1.91 -2.79 -0.54; Ta -3.42 0.42 0.22; Ta 1.27 1.94 -2.64; Si -1.26 1.44 -3.00; Si -0.49 -0.30 3.55"}}}, {"hop": 2, "cell": 1, "between_sites_of": "Ta", "doubts": ["Some of these results are doubtful; see the notes after them."], "barrier_eV": {"r²SCAN": 0.5, "PBEsol": 0.5, "RPBE": 0.46}, "end_over_start_eV": {"r²SCAN": 0.51, "PBEsol": 0.48, "RPBE": 0.4}, "substitution_energy_eV": {"r²SCAN": 1.84, "PBEsol": 1.76, "RPBE": 1.63}, "binding_to_the_vacancy_eV": {"r²SCAN": 0.36, "PBEsol": 0.33, "RPBE": 0.35}, "activation_over_the_host's_own_atom_eV": {"r²SCAN": -2.02, "PBEsol": -2.01, "RPBE": -1.85}, "barrier_of_the_host's_own_atom_eV": {"r²SCAN": 2.17, "PBEsol": 2.18, "RPBE": 1.96}, "vacancy's_formation_energy_with_no_guest_eV": {"r²SCAN": 1.05, "PBEsol": 1.35, "RPBE": 0.87}, "log10_of_the_hop's_rate_per_s": {"100 °C": {"r²SCAN": 6.1, "PBEsol": 6.1, "RPBE": 6.7, "spread": 0.6}, "400 °C": {"r²SCAN": 9.4, "PBEsol": 9.4, "RPBE": 9.7, "spread": 0.3}}, "in_r²SCAN": {"with_no_vacancy": {"distance_from_the_site_Å": 0.3, "neighbours": {"N": {"count": 1, "shortest_Å": 2.09, "mean_Å": 2.09}, "Si": {"count": 2, "shortest_Å": 2.68, "mean_Å": 2.71}, "Ta": {"count": 7, "shortest_Å": 2.84, "mean_Å": 3.12}}, "charge_e": 0.34, "volume_Å³": 14.7, "moment_μB": 0.0}, "at_the_start": {"neighbours": {"N": {"count": 1, "shortest_Å": 2.12, "mean_Å": 2.12}, "Si": {"count": 2, "shortest_Å": 2.65, "mean_Å": 2.69}, "Ta": {"count": 6, "shortest_Å": 2.87, "mean_Å": 3.17}}, "charge_e": 0.34, "volume_Å³": 15.8, "moment_μB": 0.0}, "at_the_top": {"neighbours": {"N": {"count": 1, "shortest_Å": 1.98, "mean_Å": 1.98}, "Si": {"count": 4, "shortest_Å": 2.41, "mean_Å": 2.65}, "Ta": {"count": 2, "shortest_Å": 2.88, "mean_Å": 3.02}}, "charge_e": 0.55, "volume_Å³": 16.1, "moment_μB": 0.0, "atoms_near": "N 0.90 1.49 -0.95; Si -1.04 -1.13 1.86; Si 0.24 -2.67 -0.41; Si 0.68 1.05 2.44; Si -2.26 1.56 0.01; Ta 0.06 2.82 0.60; Ta 1.47 0.46 -2.76; N 0.32 -1.25 -2.96; Ta -2.29 -2.57 0.02; N -0.60 1.35 -3.26"}, "moving_most_across_the_top": "the guest", "at_the_end": {"neighbours": {"Si": {"count": 3, "shortest_Å": 2.36, "mean_Å": 2.47}, "Ta": {"count": 3, "shortest_Å": 2.67, "mean_Å": 3.0}}, "charge_e": 0.21, "volume_Å³": 15.7, "moment_μB": 0.0}, "jump_Å": 3.05, "neighbours_left_behind": 8, "other_atoms_that_moved_over_1_Å": [], "band": [[0.0, 0.0], [0.1, 0.22], [0.6, 0.28], [1.1, 0.43], [1.8, 0.56], [2.3, 0.51], [2.7, 0.48], [3.0, 0.47]], "moved_with_spin": false, "rise_in_the_cell's_pressure_from_start_to_top_GPa": 0.45, "estimated_change_at_a_relaxed_volume_eV": {"barrier": 0.0}}, "notes_on_the_results": {"doubts": ["The end lies under 0.05 eV below the top, on the band or in the single points, so the guest may fall straight back."]}}, {"hop": 3, "cell": 2, "between_sites_of": "Ta", "no_barrier": "From both sites the guest relaxed to within 1 Å of one place, so it makes no hop between them.", "substitution_energy_eV": {"r²SCAN": 1.63, "PBEsol": 1.68, "RPBE": 1.5}, "binding_to_the_vacancy_eV": {"r²SCAN": -0.01, "PBEsol": -0.08, "RPBE": 0.0}, "barrier_of_the_host's_own_atom_eV": {"r²SCAN": 1.39, "PBEsol": 1.46, "RPBE": 1.3}, "vacancy's_formation_energy_with_no_guest_eV": {"r²SCAN": 1.2, "PBEsol": 1.54, "RPBE": 0.99}, "in_r²SCAN": {"with_no_vacancy": {"distance_from_the_site_Å": 0.4, "neighbours": {"N": {"count": 1, "shortest_Å": 2.01, "mean_Å": 2.01}, "Si": {"count": 2, "shortest_Å": 2.48, "mean_Å": 2.51}, "Ta": {"count": 6, "shortest_Å": 2.66, "mean_Å": 3.0}}, "charge_e": 0.47, "volume_Å³": 12.9, "moment_μB": 0.0}, "at_the_start": {"neighbours": {"N": {"count": 2, "shortest_Å": 2.02, "mean_Å": 2.13}, "Si": {"count": 3, "shortest_Å": 2.44, "mean_Å": 2.54}, "Ta": {"count": 3, "shortest_Å": 2.97, "mean_Å": 3.16}}, "charge_e": 0.76, "volume_Å³": 13.7, "moment_μB": 0.0, "atoms_near": "N 0.75 -1.75 -0.68; N -1.02 1.85 0.78; Si 0.67 -0.24 2.34; Si 0.06 1.14 -2.29; Si -1.81 -0.27 -1.88; N 2.70 0.40 -0.74; Ta -2.77 0.85 0.63; Ta 2.68 1.19 1.14; Ta 2.56 -1.43 -1.66; Ta -0.57 -2.70 -2.08; N 1.83 2.92 0.28; Ta 0.37 2.97 1.91"}}}, {"hop": 4, "cell": 3, "between_sites_of": "Ta", "barrier_eV": {"r²SCAN": 1.11, "PBEsol": 1.11, "RPBE": 0.98}, "end_over_start_eV": {"r²SCAN": 1.01, "PBEsol": 0.98, "RPBE": 0.9}, "substitution_energy_eV": {"r²SCAN": 1.09, "PBEsol": 1.11, "RPBE": 0.93}, "binding_to_the_vacancy_eV": {"r²SCAN": 0.18, "PBEsol": 0.05, "RPBE": 0.14}, "activation_over_the_host's_own_atom_eV": {"r²SCAN": -0.75, "PBEsol": -0.55, "RPBE": -0.74}, "barrier_of_the_host's_own_atom_eV": {"r²SCAN": 1.68, "PBEsol": 1.61, "RPBE": 1.57}, "log10_of_the_hop's_rate_per_s": {"100 °C": {"r²SCAN": -2.1, "PBEsol": -2.1, "RPBE": -0.3, "spread": 1.8}, "400 °C": {"r²SCAN": 4.8, "PBEsol": 4.8, "RPBE": 5.8, "spread": 1.0}}, "in_r²SCAN": {"with_no_vacancy": {"distance_from_the_site_Å": 0.2, "neighbours": {"N": {"count": 1, "shortest_Å": 2.11, "mean_Å": 2.11}, "Si": {"count": 1, "shortest_Å": 2.72, "mean_Å": 2.72}, "Ta": {"count": 5, "shortest_Å": 2.71, "mean_Å": 2.94}}, "charge_e": 0.23, "volume_Å³": 14.7, "moment_μB": 0.0}, "at_the_start": {"neighbours": {"N": {"count": 1, "shortest_Å": 2.05, "mean_Å": 2.05}, "Si": {"count": 4, "shortest_Å": 2.63, "mean_Å": 2.72}, "Ta": {"count": 4, "shortest_Å": 2.71, "mean_Å": 2.97}}, "charge_e": 0.31, "volume_Å³": 16.0, "moment_μB": 0.0, "atoms_near": "N 0.78 0.88 -1.68; Si -2.47 -0.85 0.27; Ta 1.71 -1.92 0.86; Si 1.14 0.18 2.47; Si -1.87 -0.03 -2.04; Si -0.85 -2.41 1.07; Ta 2.68 0.29 -1.39; Ta -0.90 -2.53 -1.48; Ta -0.51 2.38 -1.89; N 1.52 2.63 0.64; Si 1.54 -2.21 -2.04; Ta 0.31 -0.22 -3.45"}, "at_the_top": {"neighbours": {"Si": {"count": 2, "shortest_Å": 2.43, "mean_Å": 2.56}, "Ta": {"count": 2, "shortest_Å": 2.62, "mean_Å": 2.71}}, "charge_e": 0.07, "volume_Å³": 18.1, "moment_μB": 0.0, "atoms_near": "Si -1.06 -2.17 -0.29; N -0.20 1.63 1.95; Ta 0.96 1.27 -2.07; Si -0.30 -1.07 -2.46; Ta -0.29 -0.19 2.79; Si -2.37 1.76 -0.22; N 0.63 2.86 -0.74; N 2.34 -0.09 -2.21; Ta -3.33 -0.64 -0.19; Si 0.77 -3.27 0.50; N 3.04 1.68 0.15; Ta -2.12 0.80 -2.66; Ta -0.37 3.36 0.96; Ta 2.17 1.85 2.14"}, "moving_most_across_the_top": "the guest", "at_the_end": {"neighbours": {"Si": {"count": 3, "shortest_Å": 2.42, "mean_Å": 2.56}, "Ta": {"count": 4, "shortest_Å": 2.69, "mean_Å": 2.84}}, "charge_e": -0.16, "volume_Å³": 18.0, "moment_μB": 0.0}, "jump_Å": 2.56, "neighbours_left_behind": 6, "other_atoms_that_moved_over_1_Å": [], "band": [[0.0, 0.0], [0.2, 0.06], [0.6, 0.29], [0.9, 0.56], [1.2, 0.84], [1.5, 1.06], [1.9], [2.3, 1.05], [2.5, 0.98], [2.6, 0.9]], "other_bands'_tops_eV": ["1.23"], "moved_with_spin": false, "rise_in_the_cell's_pressure_from_start_to_top_GPa": 0.65, "estimated_change_at_a_relaxed_volume_eV": {"barrier": -0.01}}}], "run_times": ["r²SCAN relaxations and elastic bands in our DFT code, for a hop into a vacancy, 4 runs (109 atoms): 32 to 40 s each on one H200.", "searches for lower electronic states, and single points in r²SCAN, PBEsol and RPBE, in our DFT code, 7 runs (109 to 110 atoms): 40 to 133 s each on one H200.", "a search for paths on the learned potential PET-MAD-S 1.6, 4 runs (109 atoms): 38 to 531 s each on 4 vCPUs (Intel Xeon).", "r²SCAN relaxations and elastic bands in our DFT code, for a hop into a vacancy, 4 runs (109 atoms): 18 to 51 s each on one H100.", "searches for lower electronic states, and single points in r²SCAN, PBEsol and RPBE, in our DFT code, 8 runs (109 to 110 atoms): 38 to 112 s each on one H100.", "r²SCAN relaxations in our DFT code, of a guest on the host's site, 4 runs (110 atoms): 227 to 371 s each on 8 vCPUs (AMD EPYC, Intel Xeon).", "r²SCAN relaxation of an element's crystal in our DFT code, 2 runs (1 to 4 atoms): 11 to 23 s each on 8 vCPUs (AMD EPYC).", "PBEsol relaxation of an element's crystal in our DFT code, 2 runs (1 to 4 atoms): 8 to 18 s each on 8 vCPUs (AMD EPYC).", "RPBE relaxation of an element's crystal in our DFT code, 2 runs (1 to 4 atoms): 9 to 18 s each on 8 vCPUs (AMD EPYC)."]}